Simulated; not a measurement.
{"formula": "MnSb", "space_group": "P6_3/mmc", "property": "plasma frequency and Fermi velocity", "method": {"name": "r²SCAN", "program": "The DFT code and BoltzTraP2 26.3.1", "known_error": "In our tests on 28 metals, its plasma frequencies missed the measured ones by 13% in the median and were mostly too high, most of all in the magnets Fe and FeSn, at 1.7 and 2.6 times the measured."}, "notes": ["BoltzTraP2 interpolated the bands from 1152 irreducible k-points. The sums over the Fermi surface are at 300 K, without spin–orbit coupling. The plasma frequency is Drude's, unscreened. All electrons are taken to have one mean free path λ, which isn't calculated. Correlations that make electrons heavier are left out.", "These are the figures of the magnetic order that is given, and can change much with that order.", "The remaining notes are on the crystal's structure and ground state.", "r²SCAN can give a metal moments that are too large, or that the real one lacks, and can choose the wrong order.", "r²SCAN's large moments on Mn made several metals' volumes over 5% too large in our tests."], "structure": {"cell": {"a": 4.147, "c": 5.804}, "sites": [["Mn", "2a", 0, 0, 0], ["Sb", "2c", "1/3", "2/3", 0.25]], "relaxed_in": "r²SCAN", "starting_structure": "a measured one from the Crystallography Open Database"}, "values": {"plasma_frequency_eV": 4.88, "rms_fermi_velocity_1e5_m_per_s": 6.92, "resistivity_times_mean_free_path_1e-16_ohm_m2": 15.8, "lowest_plasma_frequency_eV": 4.82, "highest_plasma_frequency_eV": 5.0, "resistivity_times_mean_free_path_along_best_axis_1e-16_ohm_m2": 14.3, "resistivity_times_mean_free_path_along_worst_axis_1e-16_ohm_m2": 16.6, "spin_polarisation_of_current_percent": 62}, "ground_state": {"method": "r²SCAN", "program": "dft", "energy_above_hull_meV_per_atom": 0, "magnetic_order": "ferromagnetic"}, "notes_on_the_results": {"notes": ["The plasma frequency is 4.82 eV in the ab plane and 5.00 along c, with a root mean square of 4.88.", "The resistivity times λ is 16.6 × 10⁻¹⁶ Ω m² in the ab plane and 14.3 along c, with a harmonic mean of 15.8.", "The mean plasma frequency is 4.39 eV for the majority spin and 2.13 eV for the minority spin, which add in squares. In these sums the two spins have 0.22 and 0.20 states per eV and atom, with root-mean-square velocities of 8.60 and 4.38 × 10⁵ m/s. With one relaxation time, the current's spin polarisation is 62%, in favour of the majority spin."]}, "run_times": {"this_property": ["r²SCAN single point with band energies (4 atoms, 3,072 k-points, bands at 80 k-points, spin-polarised): 38 s on 4 vCPUs (AMD EPYC).", "r²SCAN single point with band energies, 7 runs (4 atoms, 3,072 k-points, spin-polarised): from 12 s (bands at 320 k-points) to 35 s (bands at 576 k-points) on 16 vCPUs, summing to 2.5 min.", "BoltzTraP2, band interpolation and Boltzmann transport, 4 runs (4 atoms, 8 bands): from 8 s (210 irreducible k-points) to 18 s (1,152 irreducible k-points) on 4 vCPUs (AMD EPYC), summing to 46 s.", "Together these used 45 vCPU-minutes."]}}